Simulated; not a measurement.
{"formula": "NpPtSb", "space_group": "F-43m", "property": "refractive index and optical absorption", "method": {"name": "r²SCAN by independent particles, moved to HSE06's gap, without excitons, local fields, phonons or spin–orbit coupling", "program": "dft"}, "notes": ["Optical spectrum by independent particles, in the DFT code with r²SCAN, without excitons, local fields, phonons or spin–orbit coupling. Every transition is moved up by 0.40 eV, which makes the least direct gap 0.54 eV, as in HSE06. That is also its band gap.", "The remaining notes are on the crystal's structure and ground state.", "A partly filled 5f shell has several states in r²SCAN, and a calculation can end in one that is up to 0.1 eV per atom above the lowest, with another gap and another ranking of the magnetic orders.", "The ground state's moments on neptunium are the spins alone, without the orbital moments that spin–orbit coupling brings. The real moments on neptunium, and their order, may be quite different, or they may vanish.", "With spin–orbit coupling a gap in r²SCAN is usually too narrow, so it needn't be nearer the real one than the gap without.", "r²SCAN can choose the wrong magnetic order, or give one to a crystal that really has none."], "caution": "Some of these results are doubtful; see the notes after them.", "values": {"refractive_index_at_589_nm": null, "onset_of_direct_absorption_at_1_per_μm_eV": null}, "structure": {"cell": {"a": 6.69}, "sites": [["Np", "4a", 0, 0, 0], ["Pt", "4c", 0.25, 0.25, 0.25], ["Sb", "4b", 0.5, 0.5, 0.5]], "relaxed_in": "r²SCAN", "starting_structure": "a calculated one from the Open Quantum Materials Database"}, "ground_state": {"method": "r²SCAN", "program": "dft", "energy_above_hull_meV_per_atom": 0, "magnetic_order": "antiferromagnetic"}, "notes_on_the_results": {"notes": ["The unshifted direct gap is under 0.15 eV. The dipoles grow as one over that gap, and a shift doesn't shrink them, so the absorption near the edge can be far too high. So none of the figures in these notes is given as a value.", "The transition across r²SCAN's least direct gap is allowed: its Kane energy 2|p|²/m is 2.44 eV, as a mean over polarisations. That is summed over the 2 transitions within about 0.03 eV of the lowest. Another strong one lies only 0.11 eV higher, and isn't counted.", "Averaged over polarisations, absorption reaches 1 per μm (10⁴ cm⁻¹) at 0.61 eV, which is 0.07 eV above the band gap of 0.54 eV, and 10 per μm at 1.32 eV. At 589 nm (2.10 eV) it is 36 per μm.", "Some polarisation reaches 1 per μm at 0.58 eV, and at 0.68 eV all of them do, a spread of 0.10 eV.", "Up to 8 eV, the mean ε₂, smoothed by 0.1 eV, has peaks of 18 at 1.8 eV, 26 at 2.7 eV and 17 at 5.2 eV.", "With the ions held, the mean permittivity is 19.67 in the static limit, for a long-wave index of 4.44 and a birefringence of 0.094. At 589 nm the mean refractive index is 3.94, with a birefringence of 0.161. That photon's energy lies above the direct gap, so the index there is the real part of a complex one, and can change fast with the wavelength. The mean index rises by 0.8443 from 656 to 486 nm, for an Abbe number of 3.5, which doesn't count, since the crystal absorbs at or near those wavelengths.", "Sunlight (AM1.5G) offers 65.2 mA/cm² above the band gap of 0.54 eV, of which a film 500 nm thick on a mirror, with no reflection at its front, absorbs 62.1. With only the radiative loss of a perfect absorber with that gap, the film's efficiency would be 16.0%.", "The shift exceeds the gap that it corrects, so the strength of the absorption near the edge is uncertain. In a magnet one shift for all transitions is crude, and those within an ion's own shell, which colour many such crystals, are missing. Its magnetic order, with its orbitals, has less symmetry than the given structure, and so adds to any difference between polarisations. Domains, or warmth, would average that part out. With Np, spin–orbit coupling could lower the edge by anything from almost nothing to about 1.2 eV, and no value from this spectrum is corrected for that. If p, d or f levels of Np, Pt and Sb form a band edge, spin–orbit coupling mixes them, which can shrink the spread between polarisations. r²SCAN misplaces the f levels of Np, so the transitions from or to them are unreliable.", "The order of its spins splits polarisations that the given structure makes alike, so the spread of the onsets is unsure, and the birefringence may owe something to that order.", "The remaining notes are on the crystal's structure and ground state.", "Without spin–orbit coupling, a narrow gap in r²SCAN of a compound of Sb, Te, Hg or Tl can be too wide as well as too narrow."], "on_the_method": {"known_error": "Our tests don't cover a spectrum that fails its checks."}}, "run_times": {"this_property": ["HSE06 single point with band energies, 3 runs (6 atoms, 75 k-points, spin-polarised): from 93 s to 3.4 min (both of those: bands at 3 k-points) on 16 vCPUs (Intel Xeon), summing to 8.0 min.", "PBEsol+U single point, 2 runs (6 atoms, 3×3×3 k-mesh, spin-polarised): 5 to 6 s each on 4 vCPUs (AMD EPYC).", "PBEsol+U search for the lowest filling of the orbitals (6 atoms, 3×3×3 k-mesh, spin-polarised, light settings): 12 s on 4 vCPUs (AMD EPYC).", "r²SCAN single point with independent-particle optics, 2 runs (6 atoms, 1,372 k-points, spin-polarised): 75 s (1 k-point for the optics, 43 empty bands) and 8.8 min (62 empty bands, k·p interpolation between the k-points) on 16 vCPUs (Intel Xeon).", "Together these used 4.9 vCPU-hours."]}}